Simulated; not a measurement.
{"formula": "Rh3PuO6", "space_group": "Cmmm", "property": "band gap", "method": {"name": "HSE06, without phonons or spin–orbit coupling", "program": "dft", "known_error": "In our tests HSE06 left no gap in two magnets that are measured to have one of about 1 eV or more."}, "notes": ["The calculation keeps the crystal's symmetry, so it could miss a gap that needs orbitals or charges to order, or atoms to pair.", "Spin–orbit coupling, which is left out, can open a gap in a partly filled 4d or 5d shell.", "The remaining notes are on the crystal's structure and ground state.", "A partly filled 5f shell has several states in r²SCAN, and a calculation can end in one that is up to 0.1 eV per atom above the lowest, with another gap and another ranking of the magnetic orders.", "r²SCAN puts the filled 5f levels of plutonium too high and the empty ones too low, which can close a gap.", "Without a U, r²SCAN can turn an insulating oxide or halide with moments into a metal.", "The magnetic orders were compared without spin–orbit coupling, which is strong on Rh, and can change which is lowest.", "r²SCAN can give a metal moments that are too large, or that the real one lacks, and can choose the wrong order."], "caution": "The crystal's structure or ground state is in some doubt; see the notes after the results.", "values": {"band_gap_eV": 0.0}, "structure": {"cell": {"a": 7.111, "b": 10.124, "c": 3.29}, "sites": [["Rh", "2a", 0, 0, 0], ["Rh", "4f", 0.25, 0.25, 0.5], ["Pu", "2b", 0.5, 0, 0], ["O", "4j", 0, 0.3437, 0.5], ["O", "8p", 0.2075, 0.1301, 0]], "relaxed_in": "r²SCAN", "starting_structure": "a calculated one from the Alexandria database"}, "ground_state": {"method": "r²SCAN", "program": "dft", "energy_above_hull_meV_per_atom": 72, "band_gap_eV": 0.0, "band_gap_with_spin_orbit_eV": 0.0, "magnetic_order": "antiferromagnetic", "kind_of_order_is_decided_in_this_method": false}, "notes_on_the_results": {"notes": ["The remaining notes are on the crystal's structure and ground state.", "The ground state's moments on plutonium are the spins alone, without the orbital moments that spin–orbit coupling brings. The real moments on plutonium, and their order, may be quite different, or they may vanish.", "The magnetic order is undecided, since the lowest states are too close to rank with confidence.", "In its magnetic order, a distortion shifts atoms by up to 0.09 Å, which is averaged out in the structure that is given.", "Spin–orbit coupling takes the ground state's density of states at the Fermi level from 0.38 to 0.47 per eV per atom."]}, "run_times": {"this_property": ["HSE06 single point with band energies, 2 runs (40 atoms, 32 k-points, bands at 7 k-points, spin-polarised): 30 to 36 min each on 32 vCPUs (Intel Xeon).", "PBEsol+U single point, 2 runs (40 atoms, 9 k-points, spin-polarised): 92 s to 8.9 min each on 4 vCPUs (Intel Xeon).", "PBEsol+U search for the lowest filling of the orbitals (40 atoms, 9 k-points, spin-polarised, light settings): 4.3 min on 16 vCPUs (AMD EPYC).", "Together these used 37 vCPU-hours."]}}